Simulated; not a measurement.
{"formula": "Cu2CdSnSeS3", "space_group": "Cm", "property": "surface energy and band edges", "of": {"face": "(0 0 1)", "terminations": ["half a plane of Cu, with SeS at 1.28 Å beneath it as cut", "half a plane of Cu, with 2 S at 1.15 Å beneath it as cut"]}, "method": {"name": "r²SCAN on a slab", "program": "dft"}, "notes": ["The cut leaves half of one plane on each side, and a face that ends in a whole plane can have very different values.", "The cut breaks 9.4 Cu–S (2.29 to 2.31 Å) and 3.1 Cu–Se (2.46 Å) bonds per nm², for the two new faces together.", "The slab's two sides differ, so its energy and stress are their means, and any pair of numbers is in the order of the terminations.", "The slab is bare and stoichiometric. A learned potential (PET-OMat) chose its cut.", "The values leave out spin–orbit coupling.", "The remaining notes are on the crystal's structure and ground state.", "r²SCAN puts Cu's and Ag's filled d levels too high, so such a compound's gap is typically 0.6 to 1.1 eV too narrow, and can close."], "caution": "Some of these results are doubtful; see the notes after them.", "structure": {"cell": {"a": 7.983, "b": 7.986, "c": 6.79, "beta": 125.66}, "sites": [["Cu", "4b", 0, 0.2354, 0], ["Cd", "2a", 0.4931, 0, 0.4782], ["Sn", "2a", 0.9869, 0, 0.4844], ["Se", "2a", 0.3792, 0, 0.773], ["S", "2a", 0.8859, 0, 0.7622], ["S", "4b", 0.3524, 0.2596, 0.2079]], "relaxed_in": "r²SCAN", "starting_structure": "a calculated one from the Open Quantum Materials Database", "slab": {"atoms": 32, "thickness_A": 22.1, "surface_cell": {"a": 5.65, "b": 5.65, "gamma": 90.0}}}, "values": {"mean_surface_energy_J_per_m2": null, "ionisation_energy_eV": null, "electron_affinity_eV": null}, "ground_state": {"method": "r²SCAN", "program": "dft", "energy_above_hull_meV_per_atom": 17, "magnetic_order": "none"}, "notes_on_the_results": {"notes": ["As cut, the slab seems to have an electric field inside, from a polar cut or from charge that passes between its sides, and it wasn't relaxed. Another termination of this face needn't have one. Such a field tilts a slab's levels, and makes its energy depend on its thickness. So its figures are unreliable, and none is given as a value."], "on_the_method": {"known_error": "None applies, since it gives no value."}}, "run_times": {"this_property": ["The learned potential PET-OMat, first guess at the structure, which DFT may not use (8 atoms): 10 s on 4 vCPUs (AMD EPYC).", "The learned potential PET-OMat, screening and relaxations of candidate slabs, 4 runs (at most 128 atoms): from 45 s (1 face) to 2.8 min (13 faces) on 16 vCPUs, summing to 5.6 min.", "r²SCAN single point, 26 runs: from 20 s (16 atoms, 108 k-points) to 5.6 min (80 atoms, 35 k-points, cell with vacuum) on 16 vCPUs (AMD EPYC), summing to 36 min.", "r²SCAN single point, 6 runs: from 20 s (8 atoms, 225 k-points) to 39 s (24 atoms, 9 k-points, cell with vacuum) on 4 vCPUs (AMD EPYC), summing to 3.2 min.", "r²SCAN single point, 3 runs (8 atoms): from 14 s (175 k-points) to 1.9 min (1,120 k-points) on 4 vCPUs, summing to 2.5 min.", "r²SCAN relaxation in a fixed cell, 14 runs (cell with vacuum): from 22 s (24 atoms, 16 k-points, 4 steps) to 6.9 min (80 atoms, 20 k-points, 6 steps) on 16 vCPUs (AMD EPYC), summing to 20 min.", "HSE06 single point with band energies, 2 runs (8 atoms, 80 k-points): 23 s (bands at 1 k-point) and 36 s (bands at 5 k-points) on 16 vCPUs (AMD EPYC).", "HSE06 single point (8 atoms, 80 k-points): 68 s on 16 vCPUs (AMD EPYC).", "r²SCAN single point with band energies, 2 runs (8 atoms, bands at 1 k-point): 13 s (80 k-points) and 16 s (5×5×5 k-mesh) on 4 vCPUs (AMD EPYC).", "r²SCAN single point with band energies (40 atoms, 25 k-points, bands at 20 k-points, cell with vacuum): 81 s on 16 vCPUs (AMD EPYC).", "HSE06 single point, 5 runs (cell with vacuum): from 67 s (24 atoms, 9 k-points) to 4.8 min (48 atoms, 6 k-points) on 16 vCPUs (AMD EPYC), summing to 9.4 min.", "Together these used 20 vCPU-hours.", "These runs were for 7 cuts of its faces together."]}}